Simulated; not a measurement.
{"formula": "Ag5Se", "space_group": "Cmmm", "property": "optical response and colour of a metal", "method": {"name": "r²SCAN", "program": "dft", "known_error": "In our tests on 21 metals, its reflectance near 633 nm missed the measured one by 4 percentage points in the median, but by 19 to 28 in copper, TiN and AuAl₂, and in an earlier test by 38 in VN."}, "notes": ["The spectrum is that of independent particles, without local fields or spin–orbit coupling. The free electrons' damping isn't calculated, but taken as 0.1 eV. The transitions between bands are smeared by 0.1 eV, and their lifetimes, which would smooth peaks and dips, are left out.", "A reflectance is a flat surface's at normal incidence, and the colour is that of its mirror reflection in daylight. They and ε are means over polarisations. The film is free-standing and has that mean ε, and the sunlight is AM1.5G. The sphere is far smaller than the wavelength, and a value for a range is a mean over photon energy.", "r²SCAN puts the filled d bands of Ag too high, so any transitions from them begin too low, in a true metal by some tenths of an eV.", "The lowest plasmon is taken as the first energy at which ε₁ rises through zero with an ε₂ under 2, or under 5 if that zero is sharp. The strongest peak of energy loss can lie far higher. Over 8 eV ε₁ often grazes zero, so the plasmon can be many eV wide, and another zero could have counted. Its energy hasn't been tested against measurement."], "structure": {"cell": {"a": 4.136, "b": 12.846, "c": 4.085}, "sites": [["Ag", "2a", 0, 0, 0], ["Ag", "4i", 0, 0.3279, 0], ["Ag", "4j", 0, 0.1699, 0.5], ["Se", "2c", 0.5, 0, 0.5]], "relaxed_in": "r²SCAN", "starting_structure": "a calculated one from the Alexandria database"}, "values": {"unscreened_plasma_energy_of_free_electrons_eV": 4.87, "least_unscreened_plasma_energy_over_polarisations_eV": 4.33, "polarisation_of_plasmon_and_onset": "along a", "lowest_plasmon_eV": 10.65, "interband_onset_eV": null, "reflectance_percent": {"450 nm": 48, "550 nm": 52, "633 nm": 56, "650 nm": 55}, "permittivity_at_633_nm": {"ε1": -2.0, "ε2": 20}, "interband_ε2": {"0.5 eV": 14, "0.75 eV": 15, "1 eV": 12, "1.25 eV": 15, "1.5 eV": 18, "2 eV": 18, "3 eV": 9.9, "5 eV": 5.1}, "plasmonic_quality_−ε1/ε2_at_633_nm": 0.1, "colour_CIELAB": {"L*": 78, "a*": 1, "b*": 5, "C*": 5}, "sunlight_absorbed_by_an_opaque_piece_percent": 45, "daylight_through_a_10_nm_film_percent": 30, "width_of_hyperbolic_range_eV": 0.0, "absorption_of_a_small_sphere_in_water_um2_per_um3": {"400 to 700 nm": 21, "700 to 1350 nm": 7.3}, "mean_interband_ε2_from_800_to_2500_nm": 15}, "ground_state": {"method": "r²SCAN", "program": "dft", "energy_above_hull_meV_per_atom": 46, "magnetic_order": "none"}, "notes_on_the_results": {"notes": ["The free electrons' plasma energy is 4.87 eV (5.4 along a, 4.9 along b and 4.3 along c). The plasmon is given for light polarised along a, where the crystal conducts best. That polarisation's ε₁ first rises through zero at 1.30 eV, but with an ε₂ of 8.3 that is too damped to count as a plasmon. The lowest zero that is sharp, or has little loss, is the plasmon at 10.65 eV.", "Up to 8 eV, the mean ε₂ of the transitions between bands has a local peak of 20 at 1.8 eV. For light polarised along a, the ε₂ of the transitions between bands is already over 1 at 0.3 eV, the lowest energy that is looked at, so no onset is given. A clear window, in which it stays under 1 just above the plasmon, is looked for only where the plasmon lies under 5 eV.", "At 633 nm, by axis, ε is −0.52 + 15i along a, −9.5 + 22i along b and 3.9 + 23i along c. Depending on the polarisation, it reflects 49% along a, 64% along b and 53% along c, a contrast of 15 points.", "The absorption of a small sphere of it in water has no strong, clear peak between 0.5 and 5 eV, but rises to 77 μm² per μm³ by 5 eV. The sphere's plasmon needs ε₁ near −3.5 and a small ε₂.", "From 0.92 eV to 5.50 eV, ε₁ is negative for one polarisation and positive for another, and that is the widest of several such stretches. But to count as hyperbolic it has to be larger in size than ε₂ in both, and no such range is 0.05 eV wide. Within that stretch it comes nearest at 1.12 eV, where ε is −8.6 + 7.0i along a, −4.0 + 25i along b and 9.1 + 13i along c."]}, "run_times": {"this_property": ["r²SCAN single point with independent-particle optics (6 atoms, 576 k-points, 288-point k-mesh for the optics, 89 bands, k·p interpolation between the k-points): 51 s on 4 vCPUs (AMD EPYC)."]}}